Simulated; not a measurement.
{"formula": "CdFe2O4", "space_group": "Fd-3m", "property": "relaxed structure and ground state", "method": {"name": "PBE", "program": "VASP 6.6.1", "in_general": "The crystal is relaxed with density functional theory in VASP, a plane-wave PAW code, using PBE, a GGA functional, with spin. DFT starts from a learned potential's guess (PET-MAD or PET-OMat) where that lies near the starting structure, and from the starting structure too where the guess goes far. A few collinear magnetic orders are tried wherever a moment survives, and the relaxation keeps the starting symmetry unless such an order lowers it. All this is at 0 K, for perfectly ordered crystals, without zero-point energy, spin–orbit coupling, a Hubbard U or long-range dispersion forces. VASP gives the energies, forces and stresses, and our own optimiser moves the atoms and the cell, with the stress corrected for the finite cutoff."}, "values": {"volume_Å3_per_atom": 12.08, "density_g_per_cm3": 5.66, "formation_energy_eV_per_atom": -1.141, "band_gap_eV": 0.49, "least_direct_gap_eV": 0.55, "magnetic_order": "antiferromagnetic", "net_spin_moment_μB_per_formula_unit": 0.0, "largest_atomic_spin_moment_μB": 3.63}, "structure": {"origin_choice": 2, "cell": {"a": 8.778}, "sites": [["Cd", "8a", 0.125, 0.125, 0.125], ["Fe", "16d", 0.5, 0.5, 0.5], ["O", "32e", 0.268, 0.268, 0.268]], "relaxed_in": "PBE", "starting_structure": "a calculated one from the Materials Project", "before_relaxation": {"space_group": "Fd-3m", "origin_choice": 2, "cell": {"a": 8.736}, "sites": [["Cd", "8a", 0.125, 0.125, 0.125], ["Fe", "16d", 0.5, 0.5, 0.5], ["O", "32e", 0.2672, 0.2672, 0.2672]]}}, "notes_on_the_results": {"notes": ["Relaxed CdFe₂O₄: space group Fd-3m, 14 atoms in the primitive cell, 12.08 Å³ per atom, 5.66 g/cm³", "Neighbours: Cd has 4 O at 2.17 Å [CdO₄ tetrahedron]. Fe has 6 O at 2.05 Å [FeO₆ octahedron, angles 81 to 99°]. O has 3 Fe at 2.05 Å and 1 Cd at 2.17 Å. The shortest Fe–Fe distance is 3.10 Å, Cd–Fe 3.64 Å and Cd–Cd 3.80 Å.", "Formation energy: −1.141 eV per atom, from hcp Cd (space group P6_3/mmc), ferromagnetic bcc Fe (space group Im-3m) and O₂ molecules.", "Magnetism: antiferromagnetic, with no net moment. Spins are opposed in 2/3 of the Fe–Fe pairs at 3.10 Å. The spins form (210) layers 1.0 Å apart, two up and two down. The moments within atomic spheres, whose radii are about 0.4 of each atom's shortest bond and so grow with it, are Fe ±3.63, O ±0.07 μB.", "This is the lowest state found from 14 collinear starts. On the structure relaxed from parallel spins, rougher runs with fewer k-points give the states these energies in meV per Fe, by the share of Fe–Fe pairs that are opposed: this order (2/3 at 3.12 Å and 1/3 at 5.40 Å), −158; 2/3 at 3.12 Å and 2/3 at 5.40 Å, −145; half at 3.12 Å and half at 5.40 Å, −109; 1/3 at 3.12 Å and 2/3 at 5.40 Å, −103; parallel, 0. With each relaxed and with the full k-points, this state lies 169 meV per Fe below parallel spins. The list leaves out the state without moments, which lies at +626. In the list, the states at −109 and 0 are metals.", "This order strains the crystal by up to 1.1% and shifts atoms by up to 0.02 Å, which is averaged out in the structure above. Before that averaging, Fe has 6 O (4 at 2.04 and 2 at 2.07 Å).", "Band gap (PBE): 0.49 eV, indirect. The least direct gap is 0.55 eV. That is in the zone of the magnetic cell, which is twice as large as the crystal's primitive cell and folds its bands."]}, "run_times": {"this_calculation": ["VASP, PBE single point, 16 runs (14 atoms): from 27 s (3×3×3 k-mesh, spin-polarised, light settings) to 3.4 min (7×7×7 k-mesh, spin-polarised) on 16 vCPUs, summing to 23 min.", "VASP, PBE single point, 5 runs (28 atoms, spin-polarised): from 2.2 min (64 k-points) to 3.9 min (54 k-points, light settings) on 32 vCPUs, summing to 16 min.", "The learned potential PET-OMat, finite-difference Hessian to precondition DFT's relaxation, 5 runs: from 6 s (14 atoms) to 10 s (28 atoms) on 4 vCPUs (AMD EPYC), summing to 43 s.", "VASP, PBE relaxation, 2 runs (14 atoms, 5×5×5 k-mesh): 1.9 min (4 steps) and 2.4 min (spin-polarised, 3 steps) on 16 vCPUs (AMD EPYC).", "VASP, PBE relaxation, 3 runs (28 atoms, spin-polarised): from 11 min (150 k-points, 2 steps) to 28 min (64 k-points, 6 steps) on 32 vCPUs (AMD EPYC), summing to 52 min.", "VASP, PBE single point with band energies (28 atoms, 64 k-points, bands at 80 k-points, spin-polarised): 18 min on 32 vCPUs (Intel Xeon).", "Together these used 53 vCPU-hours."]}}